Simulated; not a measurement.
{"material": "amorphous Ti₀.₈Al₀.₂O₁.₉ on GaAs", "family": "amorphous insulators on silicon, germanium and other cubic channels", "design": {"channel": "GaAs", "host": "Ti", "guest": "Al", "share": 0.2, "nitrogen": 0}, "what": "one periodic stack of amorphous Ti₀.₈Al₀.₂O₁.₉ and GaAs(001), with two interfaces", "formula": "Al10Ga48Ti40As40O107", "method": "A stack is periodic, with two abrupt interfaces on GaAs(001), and has no native oxide, interlayer, hydrogen or fixed charge. Both of the channel's faces end in Ga. The insulator has just enough extra anions to take the electrons of the faces' cut bonds. The insulator was melted and quenched between the faces by the learned potential PET-MAD, with every mass set to 25 u, under restraints that keep the channel whole, its back bonds free of anions, the anions apart and the film unpolarised. Then r²SCAN relaxed it for up to about eight steps at one k-point, with the channel's inner planes held, and lined up the two sides by the potentials at their atoms. The insulator's edges are medians over 6 cells of the glass alone, which PET-MAD quenched and r²SCAN relaxed. They are from PBE0 with 1/ε∞ of exact exchange, in one snapshot of PET-MAD's zero-point and 300 K vibrations. The channel's edges are HSE06's at r²SCAN's lattice, with the valence edge raised as spin–orbit coupling raises r²SCAN's. The code is our DFT code, but for the channel's lattice and spin–orbit shift and the glass's ε∞, which are VASP's.", "check_against_measurements": {"summary": "This method failed its check, against internal photoemission from one group on 12 channels and photoemission from seven groups on silicon. Between channels, a change in the insulator's conduction edge over the channel's valence edge was 0.68 eV off (root mean square), where 0.5 was allowed and predicting no change gives 0.70. A change of insulator was 0.69 eV off for electrons, against 0.64, and 0.87 for holes, against 0.92. Without silica, both were about twice as far off as predicting no change. Against internal photoemission, the conduction edges of insulators other than silica lay 0.5 eV too low on silicon, on average, and 0.5 eV too high on germanium. Barriers for holes were 0.7 eV too high on average, and Al₂O₃'s and HfO₂'s on silicon 0.9 to 2.3 eV too high. Nine of the alloy channels weren't compared, SiGe among them. The channel's gap, which the barrier for electrons subtracts, is unchecked, as are the density, the permittivity and the bonds.", "properties": {}}, "caveats": ["The potential feels no long-range field, and it sets where the ions near the interface end up, and so the interface's dipole. Melting eight pairs again in r²SCAN moved their mean barriers by up to 0.7 eV, and the standard errors leave that out.", "A stack has a gap if r²SCAN gives it over 0.3 eV at its one k-point. The others are averaged in, and the mean is unsound if they are the majority.", "By our own rule, a cell is partly crystallised if its cations' strongest Bragg peak is over half a perfect crystal's. Glassy ones have 0.15 to 0.4 of it, and some lie between.", "The hybrid's gaps of these glasses can miss those of real films by about 2 eV either way. Silica's is 9.9 eV against a measured 8.9 (Afanas'ev and Stesmans, 2000)."], "this_stack": {"electron_barrier_ev": 0.95, "hole_barrier_ev": 2.54, "r2scan_gap_at_one_k_point_ev": 1.377}, "mean_of_all_stacks": {"electron_barrier_ev": 0.835, "hole_barrier_ev": 2.652, "percent_with_a_gap": 100.0}, "partly_crystallised": false, "strongest_bragg_peak_of_the_cations": 0.189, "mean_atom_of_the_channel_faces": {"bonds_to_insulator_anions": 2.062, "bonds_to_insulator_cations": 0.188, "bonds_along_the_face": 0.0, "share_with_under_four_bonds": 0.0}, "largest_force_left_ev_angstrom": 0.277, "quench_ps": 13.8, "structure_from_learned_potential": {"lattice_angstrom": [[11.336, 0.0, 0.0], [0.0, 11.336, 0.0], [0.0, 0.0, 33.84]], "sites_fractional": [["Ga", 0.9657, 0.9738, 0.4169], ["Ga", 0.2732, 0.2877, 0.4156], ["Ga", 0.0097, 0.5168, 0.4151], ["Ga", 0.259, 0.788, 0.4296], ["Ga", 0.4677, 0.0123, 0.4263], ["Ga", 0.8078, 0.282, 0.4252], ["Ga", 0.4738, 0.5009, 0.4131], ["Ga", 0.7532, 0.7705, 0.4299], ["As", 0.1261, 0.3835, 0.3744], ["As", 0.3799, 0.1405, 0.3762], ["As", 0.1253, 0.8763, 0.3783], ["As", 0.3651, 0.6414, 0.3741], ["As", 0.6324, 0.3741, 0.3834], ["As", 0.8773, 0.1319, 0.3775], ["As", 0.6115, 0.8805, 0.386], ["As", 0.8649, 0.6357, 0.3807], ["Ga", 0.0034, 0.2514, 0.3344], ["Ga", 0.2507, 0.0048, 0.3364], ["Ga", 0.9985, 0.7495, 0.3365], ["Ga", 0.2548, 0.507, 0.3335], ["Ga", 0.5123, 0.2551, 0.3358], ["Ga", 0.7414, 0.0001, 0.3389], ["Ga", 0.5031, 0.7538, 0.3365], ["Ga", 0.7495, 0.5015, 0.3378], ["As", 0.125, 0.125, 0.2931], ["As", 0.375, 0.375, 0.2931], ["As", 0.125, 0.625, 0.2931], ["As", 0.375, 0.875, 0.2931], ["As", 0.625, 0.125, 0.2931], ["As", 0.875, 0.375, 0.2931], ["As", 0.625, 0.625, 0.2931], ["As", 0.875, 0.875, 0.2931], ["Ga", 0.0, 0.0, 0.2513], ["Ga", 0.25, 0.25, 0.2513], ["Ga", 0.0, 0.5, 0.2513], ["Ga", 0.25, 0.75, 0.2513], ["Ga", 0.5, 0.0, 0.2513], ["Ga", 0.75, 0.25, 0.2513], ["Ga", 0.5, 0.5, 0.2513], ["Ga", 0.75, 0.75, 0.2513], ["As", 0.125, 0.375, 0.2094], ["As", 0.375, 0.125, 0.2094], ["As", 0.125, 0.875, 0.2094], ["As", 0.375, 0.625, 0.2094], ["As", 0.625, 0.375, 0.2094], ["As", 0.875, 0.125, 0.2094], ["As", 0.625, 0.875, 0.2094], ["As", 0.875, 0.625, 0.2094], ["Ga", 0.0, 0.25, 0.1675], ["Ga", 0.25, 0.0, 0.1675], ["Ga", 0.0, 0.75, 0.1675], ["Ga", 0.25, 0.5, 0.1675], ["Ga", 0.5, 0.25, 0.1675], ["Ga", 0.75, 0.0, 0.1675], ["Ga", 0.5, 0.75, 0.1675], ["Ga", 0.75, 0.5, 0.1675], ["As", 0.125, 0.125, 0.1256], ["As", 0.375, 0.375, 0.1256], ["As", 0.125, 0.625, 0.1256], ["As", 0.375, 0.875, 0.1256], ["As", 0.625, 0.125, 0.1256], ["As", 0.875, 0.375, 0.1256], ["As", 0.625, 0.625, 0.1256], ["As", 0.875, 0.875, 0.1256], ["Ga", 0.9969, 0.0037, 0.0832], ["Ga", 0.2493, 0.2532, 0.0848], ["Ga", 0.9915, 0.5074, 0.0836], ["Ga", 0.2485, 0.7569, 0.0829], ["Ga", 0.4992, 0.9952, 0.0815], ["Ga", 0.7562, 0.2485, 0.0849], ["Ga", 0.4977, 0.5011, 0.0854], ["Ga", 0.7467, 0.7562, 0.0823], ["As", 0.127, 0.3883, 0.0446], ["As", 0.3691, 0.1257, 0.0436], ["As", 0.126, 0.8886, 0.0414], ["As", 0.3787, 0.6278, 0.0426], ["As", 0.6332, 0.3806, 0.048], ["As", 0.8841, 0.1375, 0.039], ["As", 0.6242, 0.8691, 0.0343], ["As", 0.8718, 0.6369, 0.0398], ["Ga", 0.038, 0.2549, 0.9992], ["Ga", 0.2282, 0.0341, 0.9979], ["Ga", 0.0078, 0.7609, 0.0], ["Ga", 0.2268, 0.5336, 0.0034], ["Ga", 0.5078, 0.2502, 0.0113], ["Ga", 0.7309, 0.0352, 0.0015], ["Ga", 0.5183, 0.7029, 0.9936], ["Ga", 0.7354, 0.5132, 0.0028], ["O", 0.4499, 0.3539, 0.9745], ["Ti", 0.479, 0.8489, 0.5655], ["O", 0.6619, 0.5671, 0.6146], ["O", 0.9209, 0.614, 0.7167], ["Ti", 0.5926, 0.0149, 0.7601], ["Al", 0.9622, 0.8036, 0.6421], ["O", 0.8704, 0.3575, 0.7333], ["O", 0.1975, 0.9534, 0.7136], ["O", 0.7283, 0.2927, 0.835], ["O", 0.7055, 0.6656, 0.7343], ["O", 0.0297, 0.2414, 0.5147], ["Ti", 0.0842, 0.1525, 0.7948], ["O", 0.4719, 0.0039, 0.5515], ["O", 0.523, 0.0258, 0.8112], ["O", 0.7144, 0.2631, 0.6668], ["Ti", 0.7687, 0.5014, 0.7299], ["O", 0.1491, 0.8388, 0.4722], ["Al", 0.2615, 0.2181, 0.8516], ["Ti", 0.9696, 0.4128, 0.4994], ["Ti", 0.3285, 0.8342, 0.9261], ["O", 0.3575, 0.2413, 0.5247], ["Al", 0.2882, 0.4199, 0.9072], ["O", 0.8632, 0.1237, 0.7231], ["O", 0.5475, 0.1045, 0.9061], ["Ti", 0.6679, 0.4009, 0.6435], ["O", 0.7032, 0.0311, 0.6245], ["Ti", 0.8452, 0.0859, 0.7744], ["O", 0.1982, 0.0661, 0.5188], ["O", 0.8795, 0.9148, 0.8754], ["O", 0.2385, 0.2728, 0.9012], ["Ti", 0.5036, 0.0083, 0.8686], ["Ti", 0.0126, 0.6456, 0.7687], ["O", 0.9322, 0.9184, 0.6092], ["O", 0.8235, 0.7348, 0.6536], ["O", 0.3576, 0.0976, 0.8486], ["O", 0.5807, 0.824, 0.6104], ["Ti", 0.0755, 0.2057, 0.9101], ["Ti", 0.1357, 0.6114, 0.9258], ["O", 0.1468, 0.7447, 0.7513], ["O", 0.4768, 0.3354, 0.8035], ["O", 0.4376, 0.4462, 0.9005], ["O", 0.193, 0.7501, 0.9111], ["O", 0.8069, 0.6487, 0.5625], ["O", 0.9152, 0.1863, 0.8093], ["Ti", 0.6635, 0.7141, 0.6378], ["O", 0.4069, 0.8922, 0.8841], ["O", 0.6576, 0.3856, 0.7419], ["O", 0.0689, 0.6944, 0.644], ["O", 0.6499, 0.3173, 0.9287], ["Ti", 0.7845, 0.5586, 0.8293], ["O", 0.9216, 0.3975, 0.4454], ["Ti", 0.1962, 0.3243, 0.713], ["O", 0.1302, 0.4202, 0.6763], ["O", 0.3445, 0.421, 0.4409], ["O", 0.5342, 0.7594, 0.5271], ["O", 0.2437, 0.4974, 0.9502], ["O", 0.6405, 0.9134, 0.8669], ["O", 0.7708, 0.7133, 0.8387], ["Ti", 0.359, 0.0136, 0.7981], ["Ti", 0.7508, 0.2381, 0.7176], ["O", 0.1135, 0.1641, 0.8511], ["O", 0.9681, 0.8659, 0.6923], ["Ti", 0.8406, 0.747, 0.7131], ["O", 0.4252, 0.701, 0.7421], ["Ti", 0.6027, 0.9799, 0.6633], ["Ti", 0.5486, 0.6113, 0.5017], ["O", 0.4302, 0.5829, 0.5982], ["Ti", 0.4908, 0.1375, 0.5208], ["O", 0.9629, 0.7947, 0.5188], ["O", 0.1198, 0.6503, 0.9827], ["O", 0.2997, 0.5876, 0.6695], ["O", 0.2628, 0.1886, 0.692], ["O", 0.6496, 0.5035, 0.812], ["O", 0.4305, 0.7414, 0.9517], ["O", 0.8197, 0.1968, 0.4729], ["O", 0.0222, 0.0436, 0.4653], ["O", 0.8414, 0.4622, 0.8699], ["O", 0.5133, 0.0912, 0.4707], ["Ti", 0.9283, 0.1291, 0.5019], ["Al", 0.754, 0.2688, 0.5519], ["Ti", 0.1876, 0.0023, 0.473], ["O", 0.7733, 0.0562, 0.9453], ["Ti", 0.1566, 0.5618, 0.6468], ["O", 0.7575, 0.9613, 0.7921], ["O", 0.2509, 0.3502, 0.8232], ["O", 0.7542, 0.4917, 0.6785], ["O", 0.7273, 0.3677, 0.5924], ["Al", 0.5681, 0.7422, 0.7211], ["O", 0.604, 0.5691, 0.9732], ["O", 0.1869, 0.6378, 0.5218], ["O", 0.9828, 0.5712, 0.9217], ["O", 0.422, 0.0478, 0.7464], ["O", 0.1456, 0.1562, 0.9769], ["O", 0.3336, 0.7804, 0.5725], ["O", 0.6954, 0.1749, 0.7692], ["Ti", 0.0646, 0.891, 0.7349], ["Ti", 0.2724, 0.5399, 0.4789], ["O", 0.0155, 0.0147, 0.7717], ["O", 0.6186, 0.2138, 0.5374], ["O", 0.1839, 0.5082, 0.8791], ["O", 0.8408, 0.3855, 0.5311], ["O", 0.4368, 0.9949, 0.6653], ["O", 0.3197, 0.8566, 0.7983], ["O", 0.6277, 0.5122, 0.5305], ["O", 0.2965, 0.5634, 0.7998], ["Ti", 0.8121, 0.9959, 0.5866], ["O", 0.2904, 0.9508, 0.958], ["Ti", 0.8086, 0.7602, 0.5256], ["O", 0.2335, 0.11, 0.7861], ["O", 0.2005, 0.5426, 0.596], ["O", 0.8661, 0.8774, 0.4418], ["Ti", 0.902, 0.9624, 0.9256], ["O", 0.5785, 0.8654, 0.7541], ["O", 0.7233, 0.7156, 0.481], ["O", 0.0093, 0.3843, 0.8203], ["O", 0.0282, 0.3285, 0.9494], ["O", 0.2241, 0.1827, 0.4555], ["O", 0.9256, 0.7919, 0.7602], ["O", 0.9663, 0.5655, 0.5032], ["O", 0.1138, 0.6045, 0.4468], ["O", 0.8471, 0.1339, 0.5544], ["O", 0.8713, 0.5303, 0.7826], ["O", 0.3286, 0.9385, 0.4442], ["Al", 0.7313, 0.5141, 0.5679], ["Ti", 0.069, 0.7, 0.4936], ["Ti", 0.5415, 0.4278, 0.9397], ["Ti", 0.3073, 0.6226, 0.5645], ["O", 0.0948, 0.5019, 0.7619], ["O", 0.8202, 0.4418, 0.9638], ["Ti", 0.9101, 0.4278, 0.9223], ["O", 0.1605, 0.4025, 0.4964], ["O", 0.632, 0.0692, 0.7069], ["O", 0.0846, 0.2689, 0.7538], ["Ti", 0.4428, 0.5542, 0.649], ["Al", 0.6521, 0.1647, 0.9363], ["O", 0.3141, 0.3864, 0.7396], ["Ti", 0.6309, 0.342, 0.7971], ["Ti", 0.304, 0.7131, 0.773], ["O", 0.6552, 0.8392, 0.6852], ["O", 0.0565, 0.6346, 0.8214], ["Ti", 0.7647, 0.8726, 0.8404], ["O", 0.0267, 0.0589, 0.9207], ["O", 0.934, 0.2698, 0.8909], ["O", 0.5119, 0.4094, 0.6549], ["Ti", 0.1402, 0.4969, 0.825], ["O", 0.5442, 0.6603, 0.6745], ["O", 0.7546, 0.8984, 0.5502], ["O", 0.9327, 0.8507, 0.9619], ["Al", 0.8801, 0.311, 0.8441], ["Ti", 0.3274, 0.0468, 0.7008], ["O", 0.3883, 0.5473, 0.5193], ["Al", 0.9844, 0.3908, 0.7669], ["O", 0.6136, 0.1457, 0.9872], ["Ti", 0.211, 0.2438, 0.5055], ["Al", 0.3516, 0.4122, 0.7887], ["O", 0.3332, 0.6715, 0.4584], ["O", 0.5601, 0.567, 0.4518]]}, "structure_after_r2scan": {"lattice_angstrom": [[11.336, 0.0, 0.0], [0.0, 11.336, 0.0], [0.0, 0.0, 33.84]], "sites_fractional": [["Ga", 0.9683, 0.9672, 0.4118], ["Ga", 0.2706, 0.27, 0.4131], ["Ga", 0.0064, 0.4999, 0.4139], ["Ga", 0.2672, 0.7645, 0.4272], ["Ga", 0.468, 0.9961, 0.4233], ["Ga", 0.8044, 0.2683, 0.4234], ["Ga", 0.4745, 0.4864, 0.4127], ["Ga", 0.7614, 0.7612, 0.4253], ["As", 0.1258, 0.373, 0.3731], ["As", 0.3817, 0.1298, 0.3743], ["As", 0.1283, 0.8671, 0.377], ["As", 0.3699, 0.6333, 0.3742], ["As", 0.633, 0.3661, 0.3824], ["As", 0.8769, 0.1263, 0.3749], ["As", 0.6127, 0.8716, 0.384], ["As", 0.8697, 0.6272, 0.3788], ["Ga", 1.0, 0.2481, 0.3331], ["Ga", 0.2478, 0.0002, 0.3357], ["Ga", 0.9985, 0.7474, 0.3355], ["Ga", 0.2512, 0.5036, 0.3338], ["Ga", 0.51, 0.2524, 0.335], ["Ga", 0.7393, 0.9959, 0.338], ["Ga", 0.5019, 0.7521, 0.3354], ["Ga", 0.7475, 0.4976, 0.3372], ["As", 0.125, 0.125, 0.2931], ["As", 0.375, 0.375, 0.2931], ["As", 0.125, 0.625, 0.2931], ["As", 0.375, 0.875, 0.2931], ["As", 0.625, 0.125, 0.2931], ["As", 0.875, 0.375, 0.2931], ["As", 0.625, 0.625, 0.2931], ["As", 0.875, 0.875, 0.2931], ["Ga", 0.0, 0.0, 0.2513], ["Ga", 0.25, 0.25, 0.2513], ["Ga", 0.0, 0.5, 0.2513], ["Ga", 0.25, 0.75, 0.2513], ["Ga", 0.5, 0.0, 0.2513], ["Ga", 0.75, 0.25, 0.2513], ["Ga", 0.5, 0.5, 0.2513], ["Ga", 0.75, 0.75, 0.2513], ["As", 0.125, 0.375, 0.2094], ["As", 0.375, 0.125, 0.2094], ["As", 0.125, 0.875, 0.2094], ["As", 0.375, 0.625, 0.2094], ["As", 0.625, 0.375, 0.2094], ["As", 0.875, 0.125, 0.2094], ["As", 0.625, 0.875, 0.2094], ["As", 0.875, 0.625, 0.2094], ["Ga", 0.0, 0.25, 0.1675], ["Ga", 0.25, 0.0, 0.1675], ["Ga", 0.0, 0.75, 0.1675], ["Ga", 0.25, 0.5, 0.1675], ["Ga", 0.5, 0.25, 0.1675], ["Ga", 0.75, 0.0, 0.1675], ["Ga", 0.5, 0.75, 0.1675], ["Ga", 0.75, 0.5, 0.1675], ["As", 0.125, 0.125, 0.1256], ["As", 0.375, 0.375, 0.1256], ["As", 0.125, 0.625, 0.1256], ["As", 0.375, 0.875, 0.1256], ["As", 0.625, 0.125, 0.1256], ["As", 0.875, 0.375, 0.1256], ["As", 0.625, 0.625, 0.1256], ["As", 0.875, 0.875, 0.1256], ["Ga", 0.9998, 0.9985, 0.0836], ["Ga", 0.2511, 0.2502, 0.0853], ["Ga", 0.9928, 0.5053, 0.0841], ["Ga", 0.2504, 0.7539, 0.083], ["Ga", 0.4994, 0.9928, 0.0814], ["Ga", 0.7559, 0.247, 0.0852], ["Ga", 0.5002, 0.4979, 0.085], ["Ga", 0.7473, 0.7543, 0.0823], ["As", 0.1255, 0.3815, 0.0453], ["As", 0.3656, 0.1206, 0.0426], ["As", 0.1264, 0.8814, 0.0404], ["As", 0.3736, 0.6192, 0.0424], ["As", 0.6337, 0.3756, 0.0462], ["As", 0.8768, 0.1255, 0.0401], ["As", 0.6192, 0.8607, 0.034], ["As", 0.8709, 0.6308, 0.0396], ["Ga", 0.0225, 0.246, 0.0043], ["Ga", 0.2232, 0.0289, 0.9967], ["Ga", 0.0096, 0.7482, 0.9996], ["Ga", 0.2235, 0.5218, 0.0027], ["Ga", 0.5086, 0.2409, 0.0108], ["Ga", 0.726, 0.0225, 0.0008], ["Ga", 0.5102, 0.6942, 0.9933], ["Ga", 0.7315, 0.5127, 0.0008], ["O", 0.4504, 0.3378, 0.9717], ["Ti", 0.4786, 0.8158, 0.5607], ["O", 0.667, 0.536, 0.6125], ["O", 0.935, 0.5789, 0.7169], ["Ti", 0.5917, 0.9791, 0.7591], ["Al", 0.9576, 0.7708, 0.6372], ["O", 0.8814, 0.3617, 0.7461], ["O", 0.1958, 0.9276, 0.7031], ["O", 0.747, 0.2767, 0.8287], ["O", 0.7144, 0.6362, 0.7284], ["O", 0.026, 0.2168, 0.5119], ["Ti", 0.0977, 0.1184, 0.7869], ["O", 0.4701, 0.9696, 0.5459], ["O", 0.5229, 0.9878, 0.809], ["O", 0.715, 0.2225, 0.6589], ["Ti", 0.769, 0.4627, 0.7311], ["O", 0.1524, 0.8137, 0.4688], ["Al", 0.2596, 0.2, 0.8504], ["Ti", 0.9679, 0.389, 0.4972], ["Ti", 0.3212, 0.8302, 0.9251], ["O", 0.3557, 0.2138, 0.5215], ["Al", 0.2948, 0.3994, 0.908], ["O", 0.8566, 0.0996, 0.7205], ["O", 0.5414, 0.1002, 0.9038], ["Ti", 0.6713, 0.3707, 0.6418], ["O", 0.6935, 0.9985, 0.6189], ["Ti", 0.8521, 0.0613, 0.7732], ["O", 0.1955, 0.0417, 0.5151], ["O", 0.8782, 0.8741, 0.8783], ["O", 0.2286, 0.2552, 0.8998], ["Ti", 0.5019, 0.9971, 0.8673], ["Ti", 0.0276, 0.6309, 0.77], ["O", 0.9244, 0.8829, 0.6037], ["O", 0.8198, 0.7047, 0.6518], ["O", 0.3606, 0.0849, 0.8423], ["O", 0.5757, 0.7906, 0.6064], ["Ti", 0.0727, 0.1987, 0.9209], ["Ti", 0.1428, 0.5957, 0.9238], ["O", 0.1592, 0.729, 0.7461], ["O", 0.497, 0.3139, 0.7997], ["O", 0.4438, 0.4257, 0.8995], ["O", 0.1933, 0.7375, 0.9092], ["O", 0.8054, 0.6174, 0.558], ["O", 0.9295, 0.171, 0.8025], ["Ti", 0.6615, 0.6817, 0.6349], ["O", 0.4024, 0.8845, 0.8827], ["O", 0.6634, 0.3187, 0.7315], ["O", 0.0634, 0.6596, 0.6389], ["O", 0.6583, 0.303, 0.9288], ["Ti", 0.7741, 0.5392, 0.8251], ["O", 0.919, 0.3802, 0.443], ["Ti", 0.2164, 0.299, 0.7096], ["O", 0.1394, 0.3908, 0.6743], ["O", 0.3407, 0.4049, 0.4375], ["O", 0.5392, 0.7226, 0.5237], ["O", 0.2439, 0.4774, 0.9501], ["O", 0.6412, 0.9073, 0.8688], ["O", 0.73, 0.6853, 0.8392], ["Ti", 0.358, 0.9823, 0.7959], ["Ti", 0.7178, 0.1722, 0.7085], ["O", 0.1279, 0.1291, 0.8381], ["O", 0.9722, 0.8326, 0.6864], ["Ti", 0.8544, 0.7067, 0.7109], ["O", 0.4302, 0.6871, 0.7393], ["Ti", 0.5888, 0.9452, 0.6554], ["Ti", 0.5282, 0.5684, 0.5041], ["O", 0.4328, 0.5554, 0.5951], ["Ti", 0.4895, 0.1107, 0.5185], ["O", 0.962, 0.7748, 0.5158], ["O", 0.1181, 0.636, 0.9801], ["O", 0.3007, 0.5657, 0.6664], ["O", 0.2806, 0.164, 0.6888], ["O", 0.6829, 0.4674, 0.7858], ["O", 0.4223, 0.7428, 0.9524], ["O", 0.8192, 0.1772, 0.47], ["O", 0.0247, 0.0251, 0.4615], ["O", 0.8369, 0.4465, 0.8659], ["O", 0.5122, 0.0745, 0.4679], ["Ti", 0.9257, 0.1039, 0.4982], ["Al", 0.7538, 0.2401, 0.5498], ["Ti", 0.1875, 0.9782, 0.4691], ["O", 0.7682, 0.04, 0.9443], ["Ti", 0.158, 0.5326, 0.6449], ["O", 0.78, 0.9349, 0.7976], ["O", 0.2665, 0.3297, 0.8213], ["O", 0.7587, 0.451, 0.6782], ["O", 0.7322, 0.3378, 0.5907], ["Al", 0.5757, 0.7141, 0.7185], ["O", 0.594, 0.5618, 0.9726], ["O", 0.1829, 0.6152, 0.5212], ["O", 0.9951, 0.5483, 0.9144], ["O", 0.4295, 0.9945, 0.743], ["O", 0.131, 0.1521, 0.9766], ["O", 0.334, 0.7493, 0.5689], ["O", 0.6882, 0.127, 0.7685], ["Ti", 0.0677, 0.8648, 0.7286], ["Ti", 0.2629, 0.5142, 0.4754], ["O", 0.0152, 0.9878, 0.7644], ["O", 0.6177, 0.1847, 0.5358], ["O", 0.2037, 0.4941, 0.878], ["O", 0.8367, 0.3621, 0.5291], ["O", 0.4269, 0.9672, 0.6592], ["O", 0.3218, 0.8258, 0.7987], ["O", 0.6198, 0.4755, 0.5308], ["O", 0.3189, 0.5384, 0.7975], ["Ti", 0.8066, 0.9652, 0.5817], ["O", 0.2763, 0.9535, 0.9535], ["Ti", 0.8078, 0.7322, 0.5219], ["O", 0.2402, 0.0628, 0.771], ["O", 0.199, 0.5057, 0.5943], ["O", 0.8577, 0.8825, 0.4358], ["Ti", 0.8986, 0.9465, 0.9252], ["O", 0.6111, 0.8299, 0.7533], ["O", 0.7437, 0.6976, 0.4748], ["O", 0.0257, 0.3759, 0.8195], ["O", 0.9969, 0.3126, 0.9543], ["O", 0.2225, 0.162, 0.4525], ["O", 0.938, 0.7697, 0.7555], ["O", 0.967, 0.5417, 0.5003], ["O", 0.1151, 0.5828, 0.4452], ["O", 0.8452, 0.1049, 0.5507], ["O", 0.8929, 0.5619, 0.7925], ["O", 0.3311, 0.918, 0.4408], ["Al", 0.7357, 0.4805, 0.5643], ["Ti", 0.0687, 0.6796, 0.4921], ["Ti", 0.547, 0.4136, 0.9393], ["Ti", 0.3018, 0.5909, 0.563], ["O", 0.1117, 0.4887, 0.7618], ["O", 0.8089, 0.4646, 0.9565], ["Ti", 0.9014, 0.4195, 0.9182], ["O", 0.1556, 0.3773, 0.4929], ["O", 0.6211, 0.0367, 0.7019], ["O", 0.1057, 0.2487, 0.7497], ["Ti", 0.4434, 0.5237, 0.6459], ["Al", 0.6482, 0.1502, 0.9356], ["O", 0.3305, 0.3651, 0.7371], ["Ti", 0.6477, 0.2974, 0.7883], ["Ti", 0.309, 0.6885, 0.7707], ["O", 0.6366, 0.8129, 0.6797], ["O", 0.1059, 0.6327, 0.8187], ["Ti", 0.7593, 0.8452, 0.8433], ["O", 0.0181, 0.0508, 0.9172], ["O", 0.9557, 0.2667, 0.8879], ["O", 0.513, 0.3789, 0.6515], ["Ti", 0.1642, 0.4848, 0.8242], ["O", 0.547, 0.624, 0.6725], ["O", 0.7468, 0.8713, 0.5452], ["O", 0.9354, 0.8417, 0.9621], ["Al", 0.8986, 0.2968, 0.8402], ["Ti", 0.3281, 0.0161, 0.6983], ["O", 0.3743, 0.5073, 0.5192], ["Al", 0.0177, 0.3675, 0.7669], ["O", 0.6088, 0.1321, 0.9862], ["Ti", 0.2085, 0.217, 0.5031], ["Al", 0.3686, 0.3876, 0.7866], ["O", 0.3327, 0.6463, 0.4595], ["O", 0.5585, 0.5412, 0.4539]]}, "definitions": "The barrier for holes is the channel's valence edge less the insulator's, and that for electrons is the insulator's conduction edge less the channel's. By our own rule, the glass's valence edge passes over one filled level for every 20 anions, which in oxides usually puts it 0.2 to 0.7 eV under the highest, and with nitrogen can put it further. Its conduction edge passes over up to as many empty levels that are spread over fewer than ten atoms.", "run_times": ["r²SCAN and HSE06 on the channel's crystal in our DFT code (8 atoms): 46 s on 16 vCPUs (Intel Xeon).", "melt, quench and vibrations of the glass with PET-MAD, 6 runs (116 atoms): 2,775 to 2,867 s each on 4 vCPUs (AMD EPYC).", "r²SCAN relaxation of the glass in our DFT code, 6 runs (116 atoms): 217 to 786 s each on 16 vCPUs (AMD EPYC, Intel Xeon).", "levels of the glass in our DFT code, once with HSE06 and twice with dielectric-dependent PBE0, 6 runs (116 atoms): 371 to 501 s each on 16 vCPUs (AMD EPYC, Intel Xeon).", "melt and quench of the insulator on the channel with PET-MAD, 10 runs (245 atoms): 819 to 1,539 s each on 16 vCPUs (AMD EPYC, Intel Xeon).", "r²SCAN relaxation of the stack in our DFT code, 10 runs (245 atoms): 288 to 1,048 s each on 16 vCPUs (AMD EPYC, Intel Xeon)."]}